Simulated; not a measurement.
{"formula": "FeB", "space_group": "Pnma", "property": "lattice thermal conductivity", "of": {"temperature_K": 600}, "method": {"name": "the phonons' Boltzmann equation with three-phonon, four-phonon and isotope scattering but none by electrons or spins, and wave-like tunnelling between branches, on forces from r²SCAN", "program": "The DFT code, phono3py 4.13 and FourPhonon 1.3, with our own scripts for the force constants", "known_error": "In our test on six metals, against the lattice's part in published calculations that have the electrons' scattering, three came within 15% and three were about 2 to 4 times too high, and four carbides and nitrides that we checked for their high values were 4 to 9 times too high."}, "notes": ["The conductivity is a mean over directions, for the perfect lattice as it is at 0 K, whether or not that survives to this temperature.", "The force constants were fitted to the forces in 68 randomly displaced supercells, without the long-range forces of Born charges, which need a gap.", "In r²SCAN the crystal has no gap, or one of under 0.1 eV. Heat that electrons carry, which is most of a good metal's, is left out, and so is their scattering of phonons. In our test, InAs, InSb and black phosphorus, whose calculated gaps are under 0.1 eV, came within 13% of their measured conductivities. Cu, TiC and θ-TaN came within 15% of the lattice's part in published calculations that have that scattering, but W was 4 times as high. Al was about 2 to 3.5 times as high as published even without it. TiN, HfN, TaC and NbC, which were checked for their high values, were 4 to 9 times as high as published lattice parts.", "The strongest bonds set the cubic forces' share, which says little of a loosely held atom.", "The carriers' medians are weighted by the heat that each mode carries, and that of the free path needn't be the product of the other two. These medians follow whichever modes still carry the heat, so more scattering can raise them.", "Branches are counted from the lowest at each wavevector.", "The phonons' mesh has 1,485 wavevectors, and a listed mode's share of the heat is that of all its equivalent wavevectors together. The modes nearest Γ also stand for the longer waves that the mesh misses, so their shares, and those of the lowest frequencies, depend on the mesh.", "Tunnelling between branches is in the conductivity, and is left out of the shares of the heat and of the medians.", "The grains' walls are taken to scatter every phonon. The values by axis within one grain have the bulk crystal's tunnelling.", "The heat capacity and the diffusivity too are the vibrations' alone.", "The supercells' electrons are smeared by 0.2 eV, which weakens any anomaly that comes from the Fermi surface.", "Wavevectors q are in the reciprocal axes of the conventional cell.", "The remaining notes are on the crystal's structure and ground state.", "A real form can lie above another if it is made at high pressure or temperature. DFT can also misrank two forms, as r²SCAN puts rutile above anatase, and hcp Co above bcc.", "r²SCAN puts the magnetic metals Cr, Fe and Co too low in energy beside many of their compounds, so one that has been made can seem unstable, most of all where that element is among its competing phases.", "r²SCAN can give a metal moments that are too large, or that the real one lacks, and can choose the wrong order."], "caution": "Some of these results are doubtful; see the notes after them.", "structure": {"cell": {"a": 5.488, "b": 2.926, "c": 4.05}, "sites": [["Fe", "4c", 0.1806, 0.25, 0.1207], ["B", "4c", 0.0357, 0.25, 0.6155]], "relaxed_in": "r²SCAN", "starting_structure": "a measured one from the Crystallography Open Database"}, "values": {"conductivity_W_per_m_K": 16, "conductivity_by_axis_W_per_m_K": {"a": 12, "b": 20, "c": 15}, "isotopically_pure_conductivity_W_per_m_K": 16, "conductivity_in_100_nm_grains_W_per_m_K": 12, "conductivity_by_axis_within_one_100_nm_grain_W_per_m_K": {"a": 9.5, "b": 14, "c": 11}, "frequency_below_which_heat_is_carried_in_100_nm_grains_cm-1": {"50%": 157, "90%": 229}, "percent_of_heat_by_the_lowest_three_branches_in_100_nm_grains": 75, "lattice_thermal_diffusivity_mm2_per_s": 3.4, "isochoric_heat_capacity_MJ_per_m3_K": 4.63, "heat_carriers": {"median_free_path_nm": 25, "median_speed_km_per_s": 3.8, "median_lifetime_ps": 7.1, "percent_of_heat_capacity_that_carries_half_the_heat": 1.9}, "frequency_below_which_heat_is_carried_cm-1": {"50%": 142, "90%": 212}, "percent_of_heat_by_frequency_cm-1": {"0 to 75": 14, "75 to 100": 9, "100 to 125": 14, "125 to 150": 18, "150 to 175": 16, "175 to 200": 16, "200 to 225": 6, "225 to 250": 3, "over 250": 5}, "percent_of_heat_by_branch": {"1": 23, "2": 24, "3": 33, "4": 6, "5": 4, "6": 2, "7 to 24": 7}, "modes_that_carry_the_most_heat": [{"branch": 3, "at": "q = (0, 1/15, 0)", "equivalent_wavevectors": 2, "frequency_cm-1": 64, "speed_km_per_s": 8.2, "lifetime_ps": 26, "percent_of_heat": 1.9}, {"branch": 3, "at": "q = (1/9, 1/15, 1/11)", "equivalent_wavevectors": 8, "frequency_cm-1": 104, "speed_km_per_s": 7.7, "lifetime_ps": 9.9, "percent_of_heat": 1.9}, {"branch": 3, "at": "q = (0, 1/15, 1/11)", "equivalent_wavevectors": 4, "frequency_cm-1": 90, "speed_km_per_s": 8.1, "lifetime_ps": 14, "percent_of_heat": 1.7}, {"branch": 3, "at": "q = (0, 0, 1/11)", "equivalent_wavevectors": 2, "frequency_cm-1": 61, "speed_km_per_s": 7.9, "lifetime_ps": 22, "percent_of_heat": 1.5}, {"branch": 3, "at": "q = (2/9, 1/15, 1/11)", "equivalent_wavevectors": 8, "frequency_cm-1": 131, "speed_km_per_s": 6.9, "lifetime_ps": 9.8, "percent_of_heat": 1.2}, {"branch": 3, "at": "q = (1/9, 2/15, 1/11)", "equivalent_wavevectors": 8, "frequency_cm-1": 146, "speed_km_per_s": 6.7, "lifetime_ps": 10, "percent_of_heat": 1.2}, {"branch": 3, "at": "q = (0, 2/15, 1/11)", "equivalent_wavevectors": 4, "frequency_cm-1": 137, "speed_km_per_s": 7.0, "lifetime_ps": 18, "percent_of_heat": 1.2}, {"branch": 3, "at": "q = (1/9, 1/15, 2/11)", "equivalent_wavevectors": 8, "frequency_cm-1": 142, "speed_km_per_s": 6.8, "lifetime_ps": 9.5, "percent_of_heat": 1.2}], "heat_capacity_weighted_anharmonic_linewidth_percent_of_frequency": 1.8, "cubic_forces_at_classical_thermal_displacements_percent_of_harmonic": 21, "four_phonon_percent_of_heat_carrying_phonons_scattering": 13, "tunnelling_percent_of_conductivity": 1}, "ground_state": {"method": "r²SCAN", "program": "dft", "energy_above_hull_meV_per_atom": 20, "magnetic_order": "antiferromagnetic"}, "notes_on_the_results": {"notes": ["Its phonons live so long that scattering by electrons, which is left out, may well dominate. So the conductivity may be several times too high, and fall too fast with temperature.", "The forces are those of the antiferromagnetic state that was calculated, at 0 K. Its spins then have less symmetry than the crystal, so the fit averages the force constants over their domains, and misses the harmonic forces by 6.9%. Heat that the spins carry is left out, and so is their scattering of phonons. That scattering would lower the lattice's part, above all where the spins are disordered.", "The conductivity would be 17% higher without four-phonon scattering, and 1% lower in the relaxation-time approximation.", "Our own correction for the longest sound waves, which phono3py's mesh samples poorly, gives 8% of the conductivity.", "By the fitted force constants, the lowest optical mode at Γ is 195 cm⁻¹, moving the atoms mostly along a, with 93% of its kinetic energy on Fe; and the lowest mode of the waves that double the cell, at q = (1/2, 0, 0), is 130 cm⁻¹, moving the atoms mostly along c, with 88% of its kinetic energy on Fe and 12% on B.", "A separate calculation of its harmonic spectrum, by frozen waves, found no imaginary mode at its own wavevectors.", "The remaining notes are on the crystal's structure and ground state.", "The crystal lies 20 meV per atom above another structure of this formula, one from the Materials Project in space group Cmcm.", "In its magnetic order, a distortion strains the crystal by up to 0.3% and shifts atoms by up to 0.04 Å, which is averaged out in the structure that is given."]}, "run_times": {"this_property": ["Drawing of randomly displaced supercells: 2 s on 4 vCPUs (AMD EPYC).", "r²SCAN single point, 72 runs (spin-polarised): from 56 s (48 atoms, 60 k-points) to 3.6 min (80 atoms, 60 k-points) on 16 vCPUs (AMD EPYC), summing to 2.3 h.", "phono3py and FourPhonon, phonon Boltzmann transport with three-phonon scattering and randomly sampled four-phonon processes, after a fit of force constants to given forces (8 atoms, 1,485 three-phonon q-points): 4.5 min on 16 vCPUs (AMD EPYC).", "Together these used 39 vCPU-hours."]}}